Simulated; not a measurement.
{"formula": "Cr2RhPt9", "space_group": "P4/mmm", "property": "Bader charges", "method": {"name": "r²SCAN, with Bader's analysis of the density", "program": "our DFT code", "known_error": "In our tests on over 100 crystals, our DFT code's and VASP's mean charges of an element differed by 0.01 e in the median, and by about 0.3 e at most, in perchlorates, where our DFT code's match a calculation with all the electrons."}, "notes": ["Sites are numbered by element in the order of the structure's list, and are given only where an element's atoms differ by 0.05 e or more.", "A Bader charge is not an oxidation state: in a salt it's usually smaller, and in an alloy it also counts how the atoms share the space.", "Our own script averages the atoms' charges, and gives any maximum of the density on a bond between two like atoms of a non-metal or metalloid to those atoms.", "Electrons between the atoms, as in an electride, count as an atom's unless the density has a maximum there.", "The values leave out spin–orbit coupling.", "The remaining notes are on the crystal's structure and ground state.", "r²SCAN puts the magnetic metals Cr, Fe and Co too low in energy beside many of their compounds, so one that has been made can seem unstable, most of all where that element is among its competing phases.", "The magnetic orders were compared without spin–orbit coupling, which is strong on Rh, and can change which is lowest.", "r²SCAN can give a metal moments that are too large, or that the real one lacks, and can choose the wrong order."], "values": {"mean_charges_e": {"Cr": 1.19, "Rh": 0.28, "Pt": -0.3}, "charges_of_unlike_sites_e": {"Pt1": -0.14, "Pt2": -0.38, "Pt3": -0.37, "Pt4": -0.26}, "mean_basin_volumes_Å3": {"Cr": 9.4, "Rh": 13.5, "Pt": 16.3}}, "structure": {"cell": {"a": 3.899, "c": 11.751}, "sites": [["Cr", "2g", 0, 0, 0.3321], ["Rh", "1a", 0, 0, 0], ["Pt", "1c", 0.5, 0.5, 0], ["Pt", "2e", 0, 0.5, 0.5], ["Pt", "2h", 0.5, 0.5, 0.3346], ["Pt", "4i", 0, 0.5, 0.169]], "relaxed_in": "r²SCAN", "starting_structure": "a calculated one from the Alexandria database"}, "ground_state": {"method": "r²SCAN", "program": "our DFT code", "energy_above_hull_meV_per_atom": 6, "magnetic_order": "antiferromagnetic"}, "run_times": {"this_property": ["Our DFT code, r²SCAN single point with Bader charges (24 atoms, 243 k-points, spin-polarised): 88 s on 16 vCPUs (AMD EPYC)."]}}